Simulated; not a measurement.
{"formula": "SnIBr", "space_group": "P3m1", "property": "Bader charges", "method": {"name": "r²SCAN+rVV10, with Bader's analysis of the density", "program": "our DFT code", "known_error": "In our tests on over 100 crystals, our DFT code's and VASP's mean charges of an element differed by 0.01 e in the median, and by about 0.3 e at most, in perchlorates, where our DFT code's match a calculation with all the electrons."}, "notes": ["A Bader charge is not an oxidation state: in a salt it's usually smaller, and in an alloy it also counts how the atoms share the space.", "Our own script averages the atoms' charges, and gives any maximum of the density on a bond between two like atoms of a non-metal or metalloid to those atoms.", "The values leave out spin–orbit coupling.", "The remaining notes are on the crystal's structure and ground state.", "The gap of a halide in r²SCAN+rVV10 is typically 25 to 35% too narrow, by our tests.", "With spin–orbit coupling a gap in r²SCAN+rVV10 is usually too narrow, so it needn't be nearer the real one than the gap without."], "caution": "The crystal's structure or ground state is in some doubt; see the notes after the results.", "values": {"mean_charges_e": {"Sn": 1.07, "I": -0.47, "Br": -0.6}, "mean_basin_volumes_Å3": {"Sn": 24.5, "I": 47.1, "Br": 39.0}}, "structure": {"cell": {"a": 4.391, "c": 6.656}, "sites": [["Sn", "1a", 0, 0, 0], ["I", "1b", "1/3", "2/3", 0.2864], ["Br", "1c", "2/3", "1/3", 0.7575]], "relaxed_in": "r²SCAN+rVV10", "starting_structure": "a calculated one from the Alexandria database"}, "ground_state": {"method": "r²SCAN+rVV10", "program": "our DFT code", "energy_above_hull_meV_per_atom": 38, "magnetic_order": "none"}, "notes_on_the_results": {"notes": ["The remaining notes are on the crystal's structure and ground state.", "The crystal lies 38 meV per atom above another structure of this formula, one from the Materials Project in space group Pnma."]}, "run_times": {"this_property": ["Our DFT code, r²SCAN+rVV10 single point with Bader charges (3 atoms, 450 k-points): 14 s on 4 vCPUs (Intel Xeon)."]}}